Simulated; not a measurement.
{"formula": "K4B10O15(OH)4", "space_group": "C2/c", "property": "point defect", "of": {"defect": "interstitial H"}, "method": {"name": "HSE06 supercell at one k-point, with the atoms held where r²SCAN left them after a search in PBEsol, and corrected for its size", "program": "VASP 6.6.1, with our DFT code for the band gap and the permittivities, and pydefect 0.10.1 for the correction", "known_error": "Hydrogen's levels were 0.09 eV from measured ones on average in eight semiconductors, though in wide gaps it came out deep where a shallow state is also seen."}, "notes": ["Charges from +1 to −1 were calculated, in a supercell of 148 atoms whose images lie 9.6 Å apart. There, at one mean-value k-point, away from Γ, VASP relaxed ten defect structures with PBEsol, and then, with r²SCAN, the best at each charge that the defect held. A relaxation stops, often at its first step in the second functional, once it is predicted to gain under 4 meV more in the first or 8 meV in the second, and that gain is counted. One that runs out of steps may have up to 50 meV left. The size correction (after Kumagai and Oba) uses a static permittivity of 4.8 to 5.6 by axis.", "Only its likeliest places were calculated, so a lower one may have been missed. Only the nearest neighbours are listed, so longer bonds may be left out.", "The remaining notes are on the crystal's structure and ground state.", "The gap in r²SCAN is typically 20 to 30% too narrow, by our tests."], "caution": "Some of these results are doubtful; see the notes after them.", "values": {"host_band_gap_eV": 7.01, "stable_charges": [1, -1], "transition_levels": [{"charges": "+1/-1", "above_valence_band_eV": 4.11, "below_conduction_band_eV": 2.9}]}, "structure": {"cell": {"a": 18.021, "b": 6.852, "c": 13.239, "beta": 95.19}, "sites": [["K", "8f", 0.0611, 0.1333, 0.4326], ["K", "8f", 0.2162, 0.3907, 0.347], ["H", "8f", 0.0625, 0.3428, 0.2239], ["H", "8f", 0.1684, 0.0912, 0.8451], ["B", "8f", 0.036, 0.34, 0.83], ["B", "8f", 0.0828, 0.1569, 0.6879], ["B", "8f", 0.109, 0.3909, 0.9977], ["B", "8f", 0.1303, 0.1645, 0.1453], ["B", "8f", 0.2259, 0.4038, 0.0993], ["O", "4e", 0, 0.5392, 0.25], ["O", "8f", 0.019, 0.2063, 0.6299], ["O", "8f", 0.0731, 0.4598, 0.9104], ["O", "8f", 0.0887, 0.2327, 0.0495], ["O", "8f", 0.0939, 0.2267, 0.233], ["O", "8f", 0.0957, 0.2191, 0.7866], ["O", "8f", 0.136, 0.0474, 0.6455], ["O", "8f", 0.1739, 0.4949, 0.0317], ["O", "8f", 0.2049, 0.0123, 0.8883], ["O", "8f", 0.2089, 0.2414, 0.1503]], "relaxed_in": "r²SCAN", "starting_structure": "a measured one from the Crystallography Open Database"}, "ground_state": {"method": "r²SCAN", "program": "our DFT code", "energy_above_hull_meV_per_atom": 0, "magnetic_order": "none"}, "notes_on_the_results": {"notes": ["VASP then ran HSE06 on three of the defect's structures and on the perfect cell, with the atoms held. Those are the states that were stable in r²SCAN or might become so, and the hybrid hasn't tested any other charge. The valence-band top is the perfect cell's highest level, moved by r²SCAN's step from its k-point to the true top, and the gap of 7.0 eV is HSE06's by our DFT code.", "As the Fermi level rises through the gap, the defect's charge goes from +1 to −1. (+1/−1) lies 4.11 eV above the valence-band top and 2.90 eV below the conduction-band bottom. It takes more than one electron at once (negative U), and there the charge 0 lies 1.65 eV higher.", "Counting from the valence-band top, the study from r²SCAN's energies, in the same gap, has (+1/−1) at 4.04 eV.", "At a charge of +1, it has 1 O at 0.98 Å. At a charge of −1, it has 1 B at 1.25 Å.", "HSE06 often makes so wide a gap too narrow, by a few tenths of an eV or, in the widest, by over 2 eV, so levels may lie further from one edge or both than is given, and one just inside the true gap may be missed."]}, "run_times": {"this_property": ["Our DFT code, r²SCAN single point (74 atoms, 15 k-points): 25 s on 16 vCPUs (Intel Xeon).", "Our DFT code, HSE06 single point with band energies (74 atoms, 9 k-points, bands at 1 k-point): 3.9 min on 32 vCPUs (Intel Xeon).", "Our DFT code, r²SCAN single point with band energies (74 atoms, 30 k-points, bands at 4 k-points): 21 s on 16 vCPUs (Intel Xeon).", "Our DFT code, r²SCAN DFPT Γ-point phonons, permittivity and Born charges with their ground state (74 atoms, 15 k-points, further k-points of its own for the field's response): 6.8 min on 16 vCPUs (Intel Xeon).", "pydefect, finite-size charge corrections, 13 runs: 2 to 4 s each on 4 vCPUs, summing to 30 s.", "Its runs, timed or not, include those on the perfect crystal, and the semilocal search for the defect's structures."]}}